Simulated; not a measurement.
{"formula": "Mg2Ni2RhO6", "space_group": "C2/m", "property": "orbital make-up of the electronic states", "method": {"name": "r²SCAN+U (U = 2.4 eV on Ni), with Löwdin's projections of the states", "program": "our DFT code", "known_error": "In our tests on eleven compounds of Cr to Ni, VASP's U, which acts on other orbitals than our DFT code's, gave the d states 1 to 9 points more of the valence edge, in one made the lowest empty state another band's, and moved the d states' centre up by up to 0.4 eV and the anion's p down by up to 0.6 in the five where those were compared, while another choice of orbitals often changes a share by 10 to 60% of itself."}, "notes": ["Our DFT code projects the states on free atoms' orbitals, made orthogonal by Löwdin's method, and our own script averages over energy, so counts and shares are approximate.", "A shell's centre is the mean energy of the middle 80% of its filled states, over all its element's atoms, and its marks are the means around their 10% and 90% points. Its count includes its share of the bonds, so a formally empty shell has one too.", "What a shell has below the lowest energy that is counted, as in the 2s bands of N, O and F, is left out, so its count can be short.", "Energies are from the Fermi level, and states are counted down to −12 eV. A shell may have gaps between its marks, so its centre is a mean and needn't be a level. Weight in a distant band can pull a mark far out, and the centre too.", "The U lowers the filled states of the shell that it acts on and raises the empty ones, so these figures depend on its size.", "Densities of states are of both spins, and are converged to about 5%, except beside narrow peaks and in dips. Those at the Fermi level are averaged over about 0.1 eV, so beside a steep edge they take in its tail.", "The rest of the states lies in shells that aren't named, such as most elements' outer s, or in no orbital, as between the atoms. Most metals' empty p shells aren't projected on, so their neighbours' counts and shares take in part of that weight.", "The remaining notes are on the crystal's structure and ground state.", "r²SCAN+U can choose the wrong magnetic order, or give one to a crystal that really has none."], "caution": "The crystal's structure or ground state is in some doubt; see the notes after the results.", "structure": {"cell": {"a": 5.239, "b": 8.764, "c": 5.122, "beta": 110.69}, "sites": [["Mg", "4g", 0, 0.1728, 0], ["Ni", "4h", 0, 0.3408, 0.5], ["Rh", "2c", 0, 0, 0.5], ["O", "4i", 0.23, 0, 0.262], ["O", "8j", 0.2286, 0.1713, 0.7351]], "relaxed_in": "r²SCAN+U (U = 2.4 eV on Ni)", "starting_structure": "a calculated one from the Alexandria database"}, "values": {"filled_shells": {"Ni 3d": {"electrons_per_atom": 8.2, "centre_eV": -3.25, "lower_mark_eV": -5.8, "upper_mark_eV": -1.4}, "Rh 4d": {"electrons_per_atom": 7.1, "centre_eV": -3.05, "lower_mark_eV": -6.3, "upper_mark_eV": -0.3}, "O 2p": {"electrons_per_atom": 5.2, "centre_eV": -3.72, "lower_mark_eV": -6.2, "upper_mark_eV": -1.1}}, "states_at_the_fermi_level_per_eV_per_atom": 0.42, "mean_states_per_eV_per_atom_in_ranges_from_the_fermi_level": {"−1.5 to 0 eV": 0.55, "−0.3 to 0 eV": 0.4, "0 to 0.3 eV": 0.29, "0 to 1.5 eV": 0.059}, "shares_at_the_fermi_level_percent": {"Rh 4d": 47, "O 2p": 44, "Ni 3d": 6, "the rest": 3}, "states_at_the_fermi_level_per_eV_per_atom_of_its_element": {"Ni 3d": 0.14, "Rh 4d": 2.17, "O 2p": 0.34}}, "ground_state": {"method": "r²SCAN+U", "program": "our DFT code", "energy_above_hull_meV_per_atom": 88, "magnetic_order": "ferrimagnetic"}, "notes_on_the_results": {"notes": ["Within 1.5 eV of the Fermi level the density of states, per eV and atom and averaged over about 0.1 eV, is highest (0.97) at the lower end of that range. Within 1.5 eV of the Fermi level it is lowest (0.000) at +1.25 eV.", "The remaining notes are on the crystal's structure and ground state.", "The electrons with a U may settle in several states, and this is the lowest that a search found in this cell.", "The crystal comes out as a metal with its U, which suits insulators: a U favours moments, and an order of charges or orbitals that would open a gap can be missed.", "The ground state leaves out spin–orbit coupling, which is strong on Rh, and can change or remove the moments, and with them the order and any gap."]}, "run_times": {"this_property": ["Our DFT code, r²SCAN+U single point with density of states (11 atoms, 8×8×8 k-mesh, 3,150-point k-mesh for the density of states, spin-polarised): 4.2 min on 16 vCPUs (Intel Xeon)."]}}